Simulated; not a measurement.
{"formula": "TlIn2GaSe4", "space_group": "I222", "property": "spin–orbit splittings at the band edges", "method": {"name": "r²SCAN with spin–orbit coupling", "program": "dft", "known_error": "In our tests on 11 semiconductors with no atom heavier than tellurium, r²SCAN's split-off energies were typically 5% under the measured ones (in Carrier and Wei, arXiv:cond-mat/0403409), while its gaps are usually too narrow, and its spin splittings have had only one test against measurement (Sakano et al., arXiv:1205.3005)."}, "notes": ["The bands, and so the gap, were made self-consistent with spin–orbit coupling, with no atom moved.", "Coordinates of k are in the reciprocal axes of the conventional cell.", "The remaining notes are on the crystal's structure and ground state.", "The ground state's two gaps alone don't show whether spin–orbit coupling has inverted the bands.", "With spin–orbit coupling a gap in r²SCAN+rVV10 is usually too narrow, unless the bands are inverted, so it needn't be nearer the real one than the gap without."], "caution": "Some of these results are doubtful; see the notes after them.", "structure": {"cell": {"a": 6.612, "b": 8.01, "c": 8.045}, "sites": [["Tl", "2a", 0, 0, 0], ["In", "2b", 0.5, 0, 0], ["In", "2d", 0, 0.5, 0], ["Ga", "2c", 0, 0, 0.5], ["Se", "8k", 0.2303, 0.1686, 0.667]], "relaxed_in": "r²SCAN+rVV10", "starting_structure": "a calculated one from the Materials Project"}, "values": {"r²SCAN_gap_without_the_coupling_eV": 0.42, "r²SCAN_gap_with_the_coupling_eV": 0.31, "valence_top_at": "near k = (0.03, 0, 1)", "conduction_bottom_at": "zone-boundary point k = (0, 0, 1)", "valence_spin_splitting_meV": 7, "valence_spin_splitting_coefficient_α_eV_Å": 0.14, "conduction_spin_splitting_meV": 0, "conduction_spin_splitting_coefficient_α_eV_Å": 0.29}, "ground_state": {"method": "r²SCAN+rVV10", "program": "dft", "energy_above_hull_meV_per_atom": 49, "magnetic_order": "none"}, "notes_on_the_results": {"notes": ["In so narrow a gap the coupling may have inverted the bands, which this calculation doesn't check.", "Without the coupling, neither edge is a threefold level that lies clear of the other bands, so no split-off energy is given.", "Spins at the valence edge: the band's two branches lie 7.3 meV apart. The edge lies 0.027 Å⁻¹ from the zone-boundary point k = (0, 0, 1), where time reversal makes them meet, and 2.2 meV higher than the band there. Near that point they part by 2αk, with a linear coefficient α of 0.14 eV Å along [1 0 0], 0.07 along [0 0 1], and under 0.05 at right angles to both. The spins point towards the point or away from it, in a radial pattern, one way where k lies along [1 0 0] and the other way where it lies across that. Their component along any one axis makes up at most 75% of their squared length, with each direction of k weighted by its splitting squared. Rashba's pattern makes up 0% of the spins' squared length, with the same weights.", "Spins at the conduction edge: the band's two branches lie within 1 meV of each other. Near the zone-boundary point k = (0, 0, 1) they part by 2αk, with a linear coefficient α of 0.29 eV Å along [0 1 0], 0.17 along [0 0 1], and 0.13 at right angles to both. The spins point towards the point or away from it, in a radial pattern. Their component along any one axis makes up at most 65% of their squared length, with each direction of k weighted by its splitting squared. Rashba's pattern makes up 0% of the spins' squared length, with the same weights.", "The remaining notes are on the crystal's structure and ground state.", "In r²SCAN+rVV10, a gap as narrow as this crystal's is often half the real one, or less."]}, "run_times": {"this_property": ["r²SCAN single point, 2 runs (8 atoms): 6 s (45 k-points) and 15 s (192 k-points) on 4 vCPUs.", "r²SCAN single point with band energies, 2 runs (8 atoms, 108 k-points): 7 s (bands at 4 k-points) and 51 s (bands at 95 k-points) on 4 vCPUs (Intel Xeon).", "r²SCAN+SOC single point with band energies (8 atoms, 4×4×4 k-mesh, with a search for the band edges over many further k-points): 13 s on 16 vCPUs (AMD EPYC).", "Together these used 8.7 vCPU-minutes."]}}